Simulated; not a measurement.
{"formula": "Zn4Se3S", "space_group": "P-43m", "property": "point defect", "of": {"defect": "Se on S's site"}, "method": {"name": "DD-RSH-CAM supercell at one k-point, with the atoms relaxed from where r²SCAN left them after a search in PBEsol, and corrected for its size, with r²SCAN's changes of energy in a larger supercell of 96 atoms", "program": "VASP 6.6.1, with our DFT code for the band gap and the permittivities, and pydefect 0.10.1 for the correction", "known_error": "This sort of defect wasn't checked systematically, but donors' levels deeper than 0.1 eV were 0.4 eV from measured ones on average, and anion vacancies' 0.2 eV; those tests had no larger supercell and no relaxation in the hybrid."}, "notes": ["An electron that might trap itself beside it wasn't sought. Only the nearest neighbours are listed, so longer bonds may be left out.", "The remaining notes are on the crystal's structure and ground state.", "The gap in r²SCAN is typically 20 to 30% too narrow, by our tests."], "values": {"host_band_gap_eV": 3.21, "stable_charges": [0], "transition_levels": []}, "structure": {"cell": {"a": 5.597}, "sites": [["Zn", "4e", 0.2436, 0.2436, 0.2436], ["Se", "3c", 0, 0.5, 0.5], ["S", "1a", 0, 0, 0]], "relaxed_in": "r²SCAN", "starting_structure": "an ordered model of a disordered alloy, made by putting other elements into a structure from the Materials Project or the Crystallography Open Database and relaxing it with the learned potential PET-OMat"}, "ground_state": {"method": "r²SCAN", "program": "our DFT code", "energy_above_hull_meV_per_atom": 7, "magnetic_order": "none"}, "notes_on_the_results": {"notes": ["Charges from +2 to −2 were calculated, in a supercell of 48 atoms whose images lie 9.7 Å apart. There, at one mean-value k-point, away from Γ, VASP relaxed 16 defect structures with PBEsol, and then, with r²SCAN, the best at each charge that the defect held. A relaxation stops, often at its first step in the second functional, once it is predicted to gain under 4 meV more in the first or 8 meV in the second, and that gain is counted. One that runs out of steps may have up to 50 meV left. The size correction (after Kumagai and Oba) uses a static permittivity of 9.3.", "VASP then relaxed the perfect cell and three of the defect's structures in DD-RSH-CAM, on the same lattice. The perfect cell's atoms moved by up to 0.03 Å, which gained 0.01 eV, and the defect's structures were given the same moves beforehand. The valence-band top is the perfect cell's highest level, moved by r²SCAN's step from its k-point to the true top. The gap of 3.21 eV is DD-RSH-CAM's by our DFT code on r²SCAN's structure, less the 0.01 eV by which relaxing narrowed it at the cell's k-point. DD-RSH-CAM's share of exact exchange falls from 100% at short range to 16% at long range, which is the inverse of the crystal's electronic permittivity, and is half way between at 0.4 Å.", "With r²SCAN, VASP also relaxed the states that are stable or nearly so in a larger supercell, of 96 atoms whose images lie 13.7 Å apart, and corrected them likewise. That changed their energies by 0.00 eV at 0. DD-RSH-CAM wasn't run in that cell, and its energies at those charges are given the same changes.", "The defect is neutral at every Fermi level, with no level found in the gap. No positive state was found to be stable in the gap (though the crossing (+2/0) lies only 0.21 eV inside the valence band). No negative state was found to be stable in the gap.", "Counting from the valence-band top, the study from r²SCAN's energies, in HSE06's gap of 2.6 eV, has no level in the gap.", "At a charge of 0, it has 4 Zn at 2.45 Å, where S had 4 Zn at 2.36 Å.", "At a charge of +2 it can rearrange, but the best such structure that was found misses being stable by 0.42 eV where it comes nearest: it has 1 Se at 2.40 Å and 3 Zn at 2.56 Å, where S had 4 Zn at 2.36 Å, and lies 0.8 Å off the site, and one Se atom has moved 0.8 Å towards the defect's site.", "The defect's own relaxation in DD-RSH-CAM gained 0.06 eV at +2, 0.01 eV at 0 and 0.07 eV at −2."]}, "run_times": {"this_property": ["Our DFT code, r²SCAN DFPT permittivity and Born charges with their ground state (8 atoms, 5×5×5 k-mesh, 5×5×5 k-mesh for the density and further k-points of its own for the field's response): 40 s on 4 vCPUs (Intel Xeon).", "Our DFT code, RPA@r²SCAN dielectric matrix at one q-point with its ground state (8 atoms, 4 k-points, 732 empty bands, 150 eV screening cutoff): 12 s on 16 vCPUs (AMD EPYC).", "Our DFT code, DD-RSH-CAM single point (8 atoms, 54 k-points): 19 s on 16 vCPUs (AMD EPYC).", "Our DFT code, r²SCAN single point (8 atoms, 54 k-points): 5 s on 4 vCPUs (AMD EPYC).", "Our DFT code, HSE06 single point (8 atoms, 54 k-points): 9 s on 16 vCPUs (AMD EPYC).", "Our DFT code, r²SCAN single point with band energies (8 atoms, 108 k-points, bands at 4 k-points): 7 s on 4 vCPUs (AMD EPYC).", "Our DFT code, r²SCAN DFPT Γ-point phonons, permittivity and Born charges with their ground state (8 atoms, 5×5×5 k-mesh, 5×5×5 k-mesh for the density and further k-points of its own for the field's response): 20 s on 16 vCPUs (AMD EPYC).", "pydefect, finite-size charge corrections, 19 runs: 2 to 3 s each on 4 vCPUs (AMD EPYC), summing to 40 s.", "Its runs, timed or not, include those on the perfect crystal, and the semilocal search for the defect's structures."]}}